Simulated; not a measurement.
{"formula": "Zr4NiCuP2", "space_group": "Pm", "property": "plasma frequency and Fermi velocity", "method": {"name": "r²SCAN", "program": "The DFT code and BoltzTraP2 26.3.1", "known_error": "In our tests on 28 metals, its plasma frequencies missed the measured ones by 13% in the median and were mostly too high, most of all in the magnets Fe and FeSn, at 1.7 and 2.6 times the measured."}, "notes": ["BoltzTraP2 interpolated the bands from 418 irreducible k-points. The sums over the Fermi surface are at 300 K, without spin–orbit coupling. The plasma frequency is Drude's, unscreened. All electrons are taken to have one mean free path λ, which isn't calculated. Correlations that make electrons heavier are left out.", "These are the figures of the magnetic order that is given, and can change much with that order."], "caution": "The crystal's structure or ground state is in some doubt; see the notes after the results.", "values": {"plasma_frequency_eV": 3.15, "rms_fermi_velocity_1e5_m_per_s": 3.13, "resistivity_times_mean_free_path_1e-16_ohm_m2": 16.8, "lowest_plasma_frequency_eV": 2.0, "highest_plasma_frequency_eV": 4.42, "resistivity_times_mean_free_path_along_best_axis_1e-16_ohm_m2": 9.15, "resistivity_times_mean_free_path_along_worst_axis_1e-16_ohm_m2": 37.1, "spin_polarisation_of_current_percent": 18}, "structure": {"cell": {"a": 5.264, "b": 3.638, "c": 7.52, "beta": 110.16}, "sites": [["Zr", "1a", 0, 0, 0], ["Zr", "1a", 0.4927, 0, 0.4923], ["Zr", "1b", 0.0562, 0.5, 0.635], ["Zr", "1b", 0.5615, 0.5, 0.1458], ["Ni", "1a", 0.9245, 0, 0.3566], ["Cu", "1b", 0.6368, 0.5, 0.7821], ["P", "1a", 0.4168, 0, 0.858], ["P", "1b", 0.1348, 0.5, 0.2803]], "relaxed_in": "r²SCAN", "starting_structure": "a calculated one from the Open Quantum Materials Database"}, "ground_state": {"method": "r²SCAN", "program": "dft", "energy_above_hull_meV_per_atom": 4, "magnetic_order": "ferromagnetic", "kind_of_order_is_decided_in_this_method": false}, "notes_on_the_results": {"notes": ["The plasma frequency is 4.42 eV along b, 2.50 at 6° from the normal to the bc plane and 2.00 at 6° from c, with a root mean square of 3.15.", "The resistivity times λ is 9.15 × 10⁻¹⁶ Ω m² along b, 23.4 at 9° from a and 37.1 at 9° from the normal to the ab plane, with a harmonic mean of 16.8.", "The mean plasma frequency is 2.42 eV for the majority spin and 2.02 eV for the minority spin, which add in squares. In these sums the two spins have 0.34 and 0.31 states per eV and atom, with root-mean-square velocities of 3.33 and 2.89 × 10⁵ m/s. With one relaxation time, the current's spin polarisation is 18%, in favour of the majority spin.", "The remaining notes are on the crystal's structure and ground state.", "The magnetic order is undecided, since the lowest states are too close to rank with confidence. DFT often gives a metal weak moments that the real one lacks, so this one's may not be real."]}, "run_times": {"this_property": ["r²SCAN single point with band energies, 3 runs (8 atoms, 630 k-points, spin-polarised): from 43 s (bands at 320 k-points) to 57 s (bands at 418 k-points) on 16 vCPUs (AMD EPYC), summing to 2.6 min.", "BoltzTraP2, band interpolation and Boltzmann transport, 2 runs (8 atoms, 10 bands): 5 s (162 irreducible k-points) and 5 s (418 irreducible k-points) on 4 vCPUs (AMD EPYC).", "Together these used 42 vCPU-minutes."]}}